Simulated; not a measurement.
{"formula": "NpOs2", "space_group": "Fd-3m", "property": "magnetic ground state among collinear orders", "method": {"name": "r²SCAN", "program": "dft", "known_error": "On compounds of Ce, Yb and the actinides in our tests, it told rightly whether a magnet has a net moment or is an antiferromagnet in 29 of 41, and gave moments to 30 of 43 that have no magnetic order."}, "notes": ["The moments are spins alone, and a site's is that within a sphere whose radius is about 0.4 of its atom's shortest bond.", "The values with spin–orbit coupling rest on a further run, with no atom moved and the spins started along c. All the others leave it out.", "The polarisation is averaged over about 0.1 eV.", "A real form can lie above another if it is made at high pressure or temperature. DFT can also misrank two forms, as r²SCAN puts rutile above anatase, and hcp Co above bcc.", "A partly filled 5f shell has several states in r²SCAN, and a calculation can end in one that is up to 0.1 eV per atom above the lowest, with another gap and another ranking of the magnetic orders. In our tests, r²SCAN's volumes for metals with moments on uranium, plutonium or americium ran from 6% too small to 15% too large.", "The moments on neptunium are the spins alone, without the orbital moment, which opposes the spin and is usually as large or larger. The real moments on neptunium, and their order, may be quite different, and in many such metals they vanish.", "The fillings of the 5f orbitals in these states weren't compared, so some of the difference between them may not be a coupling of the spins.", "DFT can miss strong correlation in the 5f bands of neptunium, so the real states at the Fermi level may be quite different.", "r²SCAN can give a metal moments that are too large, or that the real one lacks, and can choose the wrong order."], "caution": "Some of these results are doubtful; see the notes after them.", "structure": {"origin_choice": 2, "cell": {"a": 7.554}, "sites": [["Np", "8a", 0.125, 0.125, 0.125], ["Os", "16d", 0.5, 0.5, 0.5]], "relaxed_in": "r²SCAN", "starting_structure": "a measured one from the Crystallography Open Database"}, "values": {"magnetic_order": "ferromagnetic", "kind_of_order_is_decided_in_this_method": true, "net_moment_μB_per_formula_unit": 3.12, "magnetisation_T": 0.67, "site_moments_μB": {"Np": 3.43, "Os": -0.33}, "spin_polarisation_at_fermi_level_percent": 41, "with_spin_orbit": {"sizes_of_spin_moments_μB": {"Np": 3.16, "Os": 0.27}, "net_spin_moment_μB_per_formula_unit": 2.96}, "without_it_on_the_same_k_points": {"sizes_of_spin_moments_μB": {"Np": 3.43, "Os": 0.3}, "net_spin_moment_μB_per_formula_unit": 3.2}, "list_of_orders": [{"order": "parallel spins", "energy_meV_per_magnetic_atom": 0}, {"order": "spins opposed in 1/4 of the Np–Np pairs at 3.27 Å and 7/12 at 6.26 Å", "energy_meV_per_magnetic_atom": 66}, {"order": "spins opposed in 1/4 of the Np–Np pairs at 3.27 Å and 3/4 at 6.26 Å", "energy_meV_per_magnetic_atom": 83}, {"order": "spins opposed in all of the Np–Np pairs at 3.27 Å and all at 6.26 Å", "energy_meV_per_magnetic_atom": 86}]}, "measured": ["The measured magnetic order is ferromagnetic, at low temperature (quoted by Dunlap et al., AIP Conference Proceedings, 1975).", "The measured net moment is 0.44 μB per formula unit, extrapolated to zero field, by magnetisation measurements, on a polycrystal (quoted by Wilhelm et al., arXiv:1303.2496, 2013). In Np the orbital moment opposes the spin and is often the larger, so the measured moment can't be compared with a calculated spin, and any nearness of the two is chance.", "A real order can be non-collinear, or repeat over a longer distance than any of the few arrangements that are calculated.", "A measured moment includes the orbital part, which a calculation without spin–orbit coupling leaves out.", "Measured: net moment 0.147 μB/atom (extrapolated to zero field, by magnetisation measurements, on a polycrystal).", "Measured: ordered moment 0.4 μB (polycrystal, for Np, Mössbauer hyperfine field).", "Measured: saturation moment per atom 0.1467 μB (bulk magnetization).", "Measured: saturation moment per atom 0.13 μB (Laves)."], "ground_state": {"method": "r²SCAN", "program": "dft", "energy_above_hull_meV_per_atom": 14}, "notes_on_the_results": {"notes": ["By their coarse meshes of k-points, the list's energies can be several meV off.", "The crystal lies 14 meV per atom above another structure of this formula, one built by analogy with a form of CeOs₂, in space group P6_3/mmc.", "The opposed moments on Os are too small to count in the order's name, and over 0.5 μB they would make it ferrimagnetic.", "This is the lowest state found from seven collinear starts. The list's distances and energies, per Np, are from rougher runs with fewer k-points, on the structure relaxed from parallel spins. With the two compared states relaxed and with the full k-points, the best other state of short period lies 85 meV per Np higher. An order that turns over less often, as with two layers up and two down, lies closer to parallel spins, at +66 meV per Np in the rougher runs, but isn't counted as the best other state. The list leaves out further states, from +86 up."]}}